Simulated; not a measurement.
{"formula": "LaN", "space_group": "P6_3mc", "property": "spin–orbit splittings at the band edges", "method": {"name": "r²SCAN with spin–orbit coupling", "program": "dft", "known_error": "In our tests on 11 semiconductors with no atom heavier than tellurium, r²SCAN's split-off energies were typically 5% under the measured ones (in Carrier and Wei, arXiv:cond-mat/0403409), while its gaps are usually too narrow, and its spin splittings have had only one test against measurement (Sakano et al., arXiv:1205.3005)."}, "notes": ["The bands, and so the gap, were made self-consistent with spin–orbit coupling, with no atom moved.", "Coordinates of k are in the reciprocal axes of the conventional cell.", "The remaining notes are on the crystal's structure and ground state.", "The gap in r²SCAN is typically 20 to 30% too narrow, by our tests."], "caution": "The crystal's structure or ground state is in some doubt; see the notes after the results.", "values": {"r²SCAN_gap_without_the_coupling_eV": 1.45, "r²SCAN_gap_with_the_coupling_eV": 1.44, "valence_top_at": "near k = (0.33, 0.31, 0)", "conduction_bottom_at": "Γ", "valence_spin_splitting_meV": 8, "conduction_spin_splitting_meV": 0, "conduction_spin_splitting_coefficient_α_eV_Å": "under 0.05"}, "structure": {"cell": {"a": 4.157, "c": 5.857}, "sites": [["La", "2b", "1/3", "2/3", 0], ["N", "2b", "1/3", "2/3", 0.4207]], "relaxed_in": "r²SCAN", "starting_structure": "a calculated one from the Alexandria database"}, "ground_state": {"method": "r²SCAN", "program": "dft", "energy_above_hull_meV_per_atom": 26, "magnetic_order": "none"}, "notes_on_the_results": {"notes": ["Without the coupling, neither edge is a threefold level that lies clear of the other bands, so no split-off energy is given.", "Spins at the valence edge: the band's two branches lie 8.0 meV apart. The edge is a valley away from the k-points at which time reversal makes them meet, so it has no linear coefficient. Of such points the band comes nearest to the edge at M, 334 meV lower, near which its branches part by 2αk, with α of 0.34 eV Å along [0 1 0] and next to nothing across it.", "Spins at the conduction edge: the band's two branches lie within 1 meV of each other. Near Γ they have no splitting that is linear in k, or one with a coefficient under 0.05 eV Å. The fit gives about 0.017, which is too small to be resolved here.", "The remaining notes are on the crystal's structure and ground state.", "The crystal lies 26 meV per atom above another structure of this formula, one from our own calculations in space group I4mm.", "Another structure of this formula, a measured one (COD 1537959) in space group Fm-3m, lies 15 meV per atom below the crystal."]}, "run_times": {"this_property": ["r²SCAN+SOC single point with band energies (4 atoms, 144 k-points, with a search for the band edges over many further k-points): 7 s on 16 vCPUs (AMD EPYC)."]}}